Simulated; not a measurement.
{"formula": "Na3OCl", "space_group": "Pm-3m", "property": "point defect", "of": {"defect": "N on O's site"}, "method": {"name": "r²SCAN supercell at one k-point, searched from several starting structures in PBEsol, relaxed in VASP, given its energies by single points in our DFT code, corrected for its size, and set against HSE06's band edges", "program": "VASP 6.6.1 for the supercells' structures, with our DFT code for their energies, our DFT code for the band edges and the permittivity, and pydefect 0.10.1 for the correction", "known_error": "Twenty-four acceptors' levels were 0.26 eV from measured ones on average, and mostly too deep; formation energies were 0.5 eV off for Schottky and Frenkel pairs, nearly all in halides, and a like calculation of neutral oxygen vacancies was 0.8 eV off. All those tests but the oxygen vacancies' had VASP's energies for the supercells, and not our DFT code's. The cells weren't relaxed again in our DFT code, which would usually change the energies only slightly. A capture's relaxation and emission peak are more sensitive to that."}, "notes": ["Charges from +1 to −1 were calculated, in a supercell of 50 atoms whose images lie 10.0 Å apart. There, at one mean-value k-point, away from Γ, VASP relaxed ten defect structures with PBEsol, and then, with r²SCAN, the best at each charge that the defect held. A relaxation stops, often at its first step in the second functional, once it is predicted to gain under 4 meV more in the first or 8 meV in the second, and that gain is counted. One that runs out of steps may have up to 50 meV left. The size correction (after Kumagai and Oba) uses a static permittivity of 14.5.", "Cl₂, N₂ and O₂ are taken as no richer than at 1000 K and 1 bar, and all else is at 0 K.", "Each charge's spin was chosen at a k-point that splits degenerate levels, and in PBEsol unless another came close there, so a higher one may be the true one. Only the nearest neighbours are listed, so longer bonds may be left out. HSE06 often makes so wide a gap too narrow, by a few tenths of an eV or, in the widest, by over 2 eV, so levels may lie further from one edge or both than is given, and one just inside the true gap may be missed. The edges' error also passes into the formation energies of charged states, and of those with a shallow or localised carrier.", "The remaining notes are on the crystal's structure and ground state.", "The gap in r²SCAN is typically 20 to 30% too narrow, by our tests."], "caution": "Some of these results are doubtful; see the notes after them.", "values": {"host_band_gap_eV": 3.58, "stable_charges": [1, 0, -1], "transition_levels": [{"charges": "+1/0", "above_valence_band_eV": 1.2, "below_conduction_band_eV": 2.38}, {"charges": "0/-1", "above_valence_band_eV": 2.99, "below_conduction_band_eV": 0.59}], "formation_energy_with_fermi_level_at_valence_band_top_eV": {"+1": 1.3, "0": 2.5, "-1": 5.49}, "formation_energy_with_fermi_level_in_mid_gap_eV": 2.5, "growth_for_these_energies": {"favours_the_defect": "most", "chemical_potentials_from_elements_at_0_K_eV": {"N": -1.03, "O": -4.07}, "in_equilibrium_with": ["the phases into which the crystal would decompose, in its place", "N₂ gas at 1000 K and 1 bar", "elemental Na", "solid Na₂O from the Materials Project"]}, "unpaired_electrons": {"+1": 2, "0": 1, "-1": 0}, "capture_of_a_carrier": {"charge_before": -1, "captures": "hole", "zero_phonon_line_eV": 2.99, "relaxation_energy_eV": 0.99, "mean_phonon_energy_meV": 28, "huang_rhys_factor": 34.9, "classical_barrier_to_nonradiative_capture_eV": 1.01, "emission_peak_if_radiative_eV": 2.0, "emission_width_at_300_K_eV": 0.56}}, "structure": {"cell": {"a": 4.466}, "sites": [["Na", "3c", 0, 0.5, 0.5], ["O", "1b", 0.5, 0.5, 0.5], ["Cl", "1a", 0, 0, 0]], "relaxed_in": "r²SCAN", "starting_structure": "a measured one from the Crystallography Open Database"}, "ground_state": {"method": "r²SCAN", "program": "our DFT code", "energy_above_hull_meV_per_atom": 7, "magnetic_order": "none"}, "notes_on_the_results": {"notes": ["Aligned by the mean electrostatic potential, HSE06's valence-band top lies 0.78 eV below r²SCAN's, and its conduction-band bottom 0.09 eV above r²SCAN's, whose gap is 2.71 eV with the supercell's settings. Unless it is said below, a deep level stays put while those edges move, so its depth changes by that edge's shift.", "The formation energies and levels are from single points in our DFT code with r²SCAN, at the same k-point, on the structures that VASP relaxed: the perfect cell's and the defect's at charges of +1, 0 and −1. The elements' energies are our DFT code's too, as the chemical potentials are. The structures, the spins, the orbitals that decide which states count and the relaxation that follows a capture are VASP's. So are r²SCAN's own gap and band edges above, and the energy by which the perfect crystal traps a carrier, which therefore compares only roughly with the energies here.", "At a charge of −1, it has 6 Na at 2.26 Å, where O had 6 Na at 2.23 Å. At a charge of 0, with one unpaired electron and 92% of the atoms' spin on one N, it has 6 Na at 2.30 Å, where O had 6 Na at 2.23 Å. At a charge of +1, with two unpaired electrons and 88% of the atoms' spin on one N, it has 6 Na at 2.37 Å, where O had 6 Na at 2.23 Å.", "These energies put the crystal 7 meV per atom above its competing phases of other formulas, which is within the functional's error, so it is taken as level with them, which narrows the chemical potentials' range or fixes them.", "At a charge of −1 the defect can capture a hole from the valence-band top, which frees 2.99 eV. The atoms then move, by 3.4 amu^½ Å in mass-weighted distance, and give 0.99 eV to phonons, so the emission peaks at 2.00 eV. Of that relaxation, 0.65 eV is the correction for the cell's size, mostly for the ions' polarisation beyond it. The motion and its forces are only those within the cell. By the forces that set off that motion, the phonons' mean energy is 28 meV, and so the Huang–Rhys factor is 35. That makes the band 0.39 eV wide at half its height in the cold, and 0.56 eV at 300 K. The two states' parabolas cross 1.0 eV up, which is the classical barrier to capture without light. Any error in HSE06's gap passes into these energies. Stiff modes rule the phonons' mean energy, so the Huang–Rhys factor is a lower bound. The hole is taken from its band's edge, though by this method it first traps itself in this crystal, by 0.96 eV, which would lower the zero-phonon line by as much. In our tests in GaN, this method's emission peaks were 0.15 to 0.9 eV too low.", "At a charge of +1 at least one starting structure didn't settle, or rearranged the whole cell, and is left out.", "Another form of this crystal is 3 meV per atom lower, so this one may be unstable to a distortion that this supercell can't hold."]}, "run_times": {"this_property": ["Our DFT code, r²SCAN single point, 2 runs (5 atoms): 3 s (500 k-points) and 4 s (5×5×5 k-mesh) on 4 vCPUs (Intel Xeon).", "Our DFT code, HSE06 single point with band energies (5 atoms, 5×5×5 k-mesh, bands at 2 k-points): 6 s on 16 vCPUs (AMD EPYC).", "Our DFT code, r²SCAN single point with band energies (5 atoms, 256 k-points, bands at 4 k-points): 5 s on 4 vCPUs (Intel Xeon).", "Our DFT code, r²SCAN DFPT Γ-point phonons, permittivity and Born charges with their ground state (5 atoms, 256 k-points, further k-points of its own for the field's response): 31 s on 4 vCPUs (AMD EPYC).", "pydefect, finite-size charge corrections, 10 runs: 2 to 3 s each on 4 vCPUs, summing to 24 s.", "Our DFT code, r²SCAN single point, 4 runs (50 atoms, 1 k-point): from 6 s to 52 s (spin-polarised) on 4 vCPUs (Intel Xeon), summing to 1.9 min.", "Its runs, timed or not, include those on the perfect crystal, and any on an element, but not those behind its hull of competing phases."]}}